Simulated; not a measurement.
{"material": "P6₃/mmc Ti₂AlC(0001) on Fm-3m HoTe(100)", "family": "joints between two conductors", "design": {"substrate": "HoTe", "film": "Ti2AlC", "fit": 1}, "method": "One abrupt interface between two stoichiometric slabs in vacuum, at 0 K, with the film strained to the substrate. Indices are on the axes of each space group's standard setting. Each crystal was relaxed beforehand in r²SCAN+rVV10 in VASP. The learned potential PET-MAD ranked its faces and endings, and with D3 chose the arrangement, and but for magnetic metals and some other magnets set the film's thinning and inner displacements and each slab's far face, which DFT holds as they are. r²SCAN+rVV10 in our DFT code (PAW, 480 eV, dipole correction) relaxed up to 6 Å on each side of the interface, and the same atoms of each slab alone, for up to three pairs of endings. The values are those of the pair with the highest work of separation less the cost of its two cuts, which is the potential's less what the bare slabs gain in DFT.", "check_against_measurements": {"summary": "The works were compared with published values for 30 pairs. The 6 pairs of solid elements, whose values rest on estimated surface energies, were 0.27 J/m² off (root mean square), but the 24 of a metal on a carbide, nitride or boride, mostly measured as liquid drops and then raised by 28% (the median by which the solid metals' calculated surface energies exceed their liquids' measured surface tensions), were 1.3 J/m² too high on average, and their differences hardly beat predicting none (1.15 against 1.26 J/m²). The work functions of 41 faces, nearly all of elements, were 0.31 eV off, and 0.11 eV too low on average. Works between other compounds, and the distance, are unchecked. About a fifth of the library was added after this comparison: most of its magnets, ordered alloys and semimetals, every crystal of over 24 atoms, and those with Pr, Nd or a noble gas.", "properties": {"work of separation": {"bar": "missed, with an error in a change of 1.18 J/m², against a bar of 0.45 and 1.44 for predicting no change", "least_change_taken_as_resolved": "1.45 J/m²"}, "contact potential": {"bar": "missed, with an error in a change of 0.41 eV, against a bar of 0.30 and 0.82 for predicting no change", "least_change_taken_as_resolved": "0.45 eV"}}}, "known_limit": "Where our DFT code holds a lanthanide's 4f shell in the core, it uses pslibrary's PAW files with an added f projector. That projector was set by agreement with VASP, so a repeat in VASP isn't wholly independent.", "warnings": ["The 4f electrons of Ho are held in the core, as for a trivalent atom, by pslibrary's PAW files with an added f projector that was set by agreement with VASP.", "Nothing tests how far the two crystals would react in time, or whether this interface could be grown. Other faces, endings or oxygen contents can give very different values."], "caution": "Some of these results are doubtful; see the notes after them.", "substrate": {"formula": "HoTe", "space_group": "Fm-3m", "lattice_lengths_A": [6.089, 6.089, 6.089], "face": "(100)", "cells_in_the_ending": 1, "outer_planes_before_relaxing": "HoTe, HoTe at 3.0 Å", "on_the_relaxed_bare_face": "each element's outermost atom lies at a depth of 0.0 Å for Te and 0.7 Å for Ho", "bare_work_function_eV": 3.33}, "film": {"formula": "Ti2AlC", "space_group": "P6_3/mmc", "lattice_lengths_A": [3.052, 3.052, 13.682], "face": "(0001)", "cells_in_the_ending": 1, "outer_planes_before_relaxing": "Ti, C at 1.1 Å, Ti at 2.3 Å", "on_the_relaxed_bare_face": "each element's outermost atom lies at a depth of 0.0 Å for Ti, 1.1 Å for C and 4.6 Å for Al", "note": "The lattice lengths are the unstrained crystal's, and the bare levels the strained film's.", "bare_work_function_eV": 4.82}, "fit": "16 cells of Ti₂AlC(0001) on 7 of HoTe(100), with [11-20] along [001], in 129.7 Å² and 184 atoms; the film is strained by +0.8% and −0.2% in the plane and −0.1% along its normal", "values": {"work_of_separation_J_per_m2": 2.37, "shortest_distance_across_A": 2.74, "contact_potential_eV": 1.49}, "standard_errors": {}, "definitions": {"work_of_separation_J_per_m2": "The energy to part the interface into two relaxed slabs, with the film still strained.", "shortest_distance_across_A": "The shortest distance between an atom of the substrate and one of the film.", "contact_potential_eV": "The film's work function less the substrate's, on the bare faces that join."}, "search": ["the learned potential PET-MAD, with D3's dispersion, relaxed 32 placings of 2 pairs of endings, and has a work of separation of 2.38 J/m² for this one", "HoTe ends, before relaxing and in one cell of its face, in HoTe, HoTe at 3.0 Å", "Ti₂AlC ends, before relaxing and in one cell of its face, in Ti, C at 1.1 Å, Ti at 2.3 Å", "the potential has no spin, and was given Y in place of Ho"], "other_endings": ["in the same DFT with Ti₂AlC ending in Al, Ti at 2.3 Å, which ranks 1.26 J/m² behind: contact potential +0.94 eV and work of separation 1.11 J/m², with a bare work function of 4.27 eV for Ti₂AlC and Al–Ho nearest across (its joined cell's furthest atom, of Ho, moved 0.98 Å; less sure, for a slab that may have changed form)"], "bonding": "shortest distance across 2.74 Å (Ti–Te, the film's atom first); contacts within 1.17 times their covalent radii and 0.7 Å of both atoms' shortest: Ti–Te 16.2 per nm² at 2.74–3.44 Å, Ti–Ho 9.2 per nm² at 3.16–3.44 Å", "structure": {"cell_A": [[4.305, 4.305, 0.0], [-17.221, 12.916, 0.0], [0.0, 0.0, 38.4]], "symbols": "Ho Te Ho Te Ho Te Ho Te Ho Te Ho Te Ho Te Ho Te Ho Te Ho Te Ho Te Ho Te Ho Te Ho Te Ho Te Ho Te Ho Te Ho Te Ho Te Ho Te Ho Te Ho Te Ho Te Ho Te Ho Te Ho Te Ho Te Ho Te Al Ti C Ti Al Ti C Ti Al Ti C Ti Al Ti C Ti Al Ti C Ti Al Ti C Ti Al Ti C Ti Al Ti C Ti Al Ti C Ti Al Ti C Ti Al Ti C Ti Al Ti C Ti Al Ti C Ti Al Ti C Ti Al Ti C Ti Al Ti C Ti Al Ti C Ti Al Ti C Ti Al Ti C Ti Al Ti C Ti Al Ti C Ti Al Ti C Ti Al Ti C Ti Al Ti C Ti Al Ti C Ti Al Ti C Ti Al Ti C Ti Al Ti C Ti Al Ti C Ti Al Ti C Ti Al Ti C Ti Al Ti C Ti", "substrate_atoms": 56, "positions_from_the_learned_potential_A": [[-10.75, 15.04, 8.09], [-12.91, 12.88, 7.4], [-12.91, 12.88, 10.5], [-10.75, 15.03, 11.05], [-10.73, 15.1, 14.29], [-12.86, 12.94, 13.74], [-13.27, 12.64, 16.79], [-11.15, 14.81, 17.3], [-6.45, 10.73, 8.09], [-8.6, 8.58, 7.4], [-8.6, 8.57, 10.5], [-6.45, 10.73, 11.05], [-6.38, 10.8, 14.32], [-8.53, 8.65, 13.75], [-8.92, 8.24, 16.83], [-6.73, 10.35, 17.29], [-10.75, 10.73, 8.09], [-8.6, 12.88, 7.4], [-8.6, 12.88, 10.5], [-10.75, 10.73, 11.05], [-10.81, 10.69, 14.31], [-8.66, 12.84, 13.75], [-8.28, 13.24, 16.83], [-10.44, 11.13, 17.27], [-2.14, 6.43, 8.09], [-4.3, 4.27, 7.4], [-4.3, 4.27, 10.5], [-2.14, 6.42, 11.05], [-2.09, 6.47, 14.29], [-4.24, 4.33, 13.71], [-4.51, 3.99, 16.75], [-2.36, 6.14, 17.31], [-6.45, 6.43, 8.09], [-4.3, 8.58, 7.4], [-4.3, 8.57, 10.5], [-6.45, 6.42, 11.05], [-6.48, 6.38, 14.31], [-4.34, 8.53, 13.74], [-3.91, 8.87, 16.81], [-6.03, 6.69, 17.3], [-15.06, 15.04, 8.09], [-12.91, 17.19, 7.4], [-12.91, 17.18, 10.5], [-15.06, 15.03, 11.05], [-15.11, 15.0, 14.28], [-12.96, 17.15, 13.69], [0.06, 0.13, 16.71], [2.21, 2.3, 17.29], [-2.14, 2.12, 8.09], [0.01, 4.27, 7.4], [0.01, 4.27, 10.5], [-2.14, 2.12, 11.05], [-2.17, 2.11, 14.28], [-0.01, 4.25, 13.68], [0.07, 4.36, 16.7], [-2.08, 2.21, 17.3], [-13.16, 14.27, 31.0], [-14.88, 13.83, 28.77], [-14.43, 15.53, 27.61], [-13.18, 14.28, 26.47], [-14.88, 13.83, 24.22], [-13.17, 14.27, 21.97], [-14.42, 15.52, 20.81], [-14.85, 13.78, 19.71], [-10.2, 13.47, 31.0], [-11.92, 13.02, 28.77], [-11.47, 14.72, 27.61], [-10.22, 13.47, 26.47], [-11.92, 13.02, 24.22], [-10.22, 13.47, 21.99], [-11.45, 14.72, 20.83], [-11.9, 13.01, 19.69], [-15.32, 12.12, 31.0], [-12.72, 15.98, 28.77], [-16.58, 13.38, 27.61], [-15.33, 12.12, 26.47], [-12.73, 15.98, 24.22], [-15.32, 12.12, 21.97], [-16.57, 13.36, 20.81], [-12.7, 15.96, 19.66], [-12.36, 11.31, 31.0], [-14.07, 10.87, 28.77], [-13.62, 12.57, 27.61], [-12.37, 11.32, 26.47], [-14.08, 10.87, 24.22], [-12.37, 11.31, 21.99], [-13.6, 12.56, 20.84], [-14.02, 10.85, 19.71], [-9.4, 10.51, 31.0], [-11.11, 10.06, 28.77], [-10.66, 11.76, 27.61], [-9.41, 10.51, 26.47], [-11.12, 10.06, 24.22], [-9.41, 10.51, 22.0], [-10.67, 11.75, 20.84], [-11.13, 10.01, 19.72], [-6.44, 9.7, 31.0], [-8.15, 9.25, 28.77], [-7.7, 10.96, 27.61], [-6.45, 9.7, 26.47], [-8.16, 9.26, 24.22], [-6.45, 9.71, 21.99], [-7.71, 10.97, 20.84], [-8.16, 9.26, 19.74], [-3.48, 8.89, 31.0], [-5.19, 8.44, 28.77], [-4.74, 10.15, 27.61], [-3.49, 8.89, 26.47], [-5.2, 8.45, 24.22], [-3.5, 8.89, 21.96], [-4.76, 10.15, 20.83], [-5.22, 8.46, 19.68], [-7.24, 12.66, 31.0], [-8.96, 12.21, 28.77], [-8.51, 13.92, 27.61], [-7.26, 12.66, 26.47], [-8.96, 12.21, 24.22], [-7.25, 12.66, 22.0], [-8.51, 13.9, 20.87], [-8.97, 12.21, 19.74], [-8.59, 7.55, 31.0], [-6.0, 11.4, 28.77], [-9.86, 8.8, 27.61], [-8.6, 7.55, 26.47], [-6.0, 11.41, 24.22], [-8.61, 7.55, 21.99], [-9.85, 8.81, 20.87], [-5.99, 11.46, 19.72], [-5.63, 6.74, 31.0], [-7.34, 6.29, 28.77], [-6.9, 8.0, 27.61], [-5.64, 6.74, 26.47], [-7.35, 6.3, 24.22], [-5.65, 6.75, 21.96], [-6.91, 8.0, 20.82], [-7.4, 6.3, 19.7], [-2.67, 5.93, 31.0], [-4.38, 5.48, 28.77], [-3.94, 7.19, 27.61], [-2.68, 5.93, 26.47], [-4.39, 5.49, 24.22], [-2.69, 5.94, 21.95], [-3.95, 7.2, 20.79], [-4.4, 5.5, 19.64], [0.29, 5.12, 31.0], [-1.42, 4.68, 28.77], [-0.98, 6.38, 27.61], [0.28, 5.13, 26.47], [-1.43, 4.68, 24.22], [0.28, 5.13, 21.95], [-0.99, 6.38, 20.8], [-1.42, 4.67, 19.66], [-4.82, 3.78, 31.0], [-2.23, 7.64, 28.77], [-6.09, 5.04, 27.61], [-4.83, 3.78, 26.47], [-2.24, 7.64, 24.22], [-4.84, 3.79, 21.95], [-6.1, 5.05, 20.8], [-2.24, 7.68, 19.68], [-1.86, 2.97, 31.0], [0.73, 6.83, 28.77], [-3.13, 4.23, 27.61], [-1.87, 2.97, 26.47], [0.72, 6.83, 24.22], [-1.87, 2.98, 21.95], [-3.14, 4.23, 20.78], [0.7, 6.82, 19.68], [1.1, 2.16, 31.0], [-0.62, 1.72, 28.77], [-0.17, 3.42, 27.61], [1.09, 2.17, 26.47], [-0.62, 1.72, 24.22], [1.09, 2.17, 21.96], [-0.15, 3.43, 20.79], [-0.58, 1.71, 19.68], [3.25, 4.32, 31.0], [1.54, 3.87, 28.77], [1.98, 5.57, 27.61], [3.24, 4.32, 26.47], [1.53, 3.87, 24.22], [3.25, 4.32, 21.95], [2.0, 5.58, 20.8], [1.57, 3.88, 19.66]], "relaxed_positions_A": [[-10.75, 15.04, 8.09], [-12.91, 12.88, 7.4], [-12.91, 12.88, 10.5], [-10.75, 15.03, 11.05], [-10.7, 15.1, 14.31], [-12.87, 12.94, 13.71], [-13.2, 12.68, 16.77], [-11.13, 14.89, 17.32], [-6.45, 10.73, 8.09], [-8.6, 8.58, 7.4], [-8.6, 8.57, 10.5], [-6.45, 10.73, 11.05], [-6.36, 10.8, 14.35], [-8.52, 8.65, 13.71], [-8.91, 8.23, 16.81], [-6.68, 10.27, 17.33], [-10.75, 10.73, 8.09], [-8.6, 12.88, 7.4], [-8.6, 12.88, 10.5], [-10.75, 10.73, 11.05], [-10.81, 10.67, 14.34], [-8.66, 12.83, 13.72], [-8.26, 13.26, 16.82], [-10.4, 11.14, 17.3], [-2.14, 6.43, 8.09], [-4.3, 4.27, 7.4], [-4.3, 4.27, 10.5], [-2.14, 6.42, 11.05], [-2.07, 6.46, 14.28], [-4.24, 4.32, 13.66], [-4.43, 4.05, 16.68], [-2.28, 6.2, 17.31], [-6.45, 6.43, 8.09], [-4.3, 8.58, 7.4], [-4.3, 8.57, 10.5], [-6.45, 6.42, 11.05], [-6.51, 6.35, 14.31], [-4.35, 8.51, 13.69], [-3.93, 8.8, 16.74], [-6.04, 6.61, 17.32], [-15.06, 15.04, 8.09], [-12.91, 17.19, 7.4], [-12.91, 17.18, 10.5], [-15.06, 15.03, 11.05], [-15.12, 15.02, 14.28], [-12.94, 17.15, 13.66], [-0.02, 0.1, 16.68], [2.15, 2.25, 17.29], [-2.14, 2.12, 8.09], [0.01, 4.27, 7.4], [0.01, 4.27, 10.5], [-2.14, 2.12, 11.05], [-2.15, 2.11, 14.28], [-0.0, 4.26, 13.64], [0.07, 4.37, 16.66], [-2.08, 2.23, 17.31], [-13.17, 14.28, 31.0], [-14.88, 13.83, 28.77], [-14.44, 15.54, 27.61], [-13.18, 14.28, 26.46], [-14.89, 13.84, 24.22], [-13.16, 14.28, 21.94], [-14.42, 15.51, 20.77], [-14.84, 13.78, 19.69], [-10.21, 13.47, 31.0], [-11.92, 13.03, 28.77], [-11.48, 14.73, 27.61], [-10.22, 13.48, 26.46], [-11.93, 13.03, 24.22], [-10.22, 13.46, 21.97], [-11.45, 14.72, 20.8], [-11.9, 13.01, 19.68], [-15.32, 12.13, 31.0], [-12.73, 15.99, 28.77], [-16.59, 13.39, 27.61], [-15.33, 12.13, 26.46], [-12.74, 15.99, 24.22], [-15.32, 12.12, 21.96], [-16.57, 13.36, 20.79], [-12.7, 15.97, 19.65], [-12.36, 11.32, 31.0], [-14.07, 10.87, 28.77], [-13.63, 12.58, 27.61], [-12.37, 11.32, 26.46], [-14.08, 10.88, 24.22], [-12.36, 11.31, 21.98], [-13.59, 12.56, 20.83], [-14.01, 10.85, 19.7], [-9.4, 10.51, 31.0], [-11.12, 10.07, 28.77], [-10.67, 11.77, 27.61], [-9.41, 10.52, 26.46], [-11.12, 10.07, 24.22], [-9.41, 10.51, 21.98], [-10.67, 11.75, 20.82], [-11.13, 10.01, 19.7], [-6.44, 9.71, 31.0], [-8.16, 9.26, 28.77], [-7.71, 10.96, 27.61], [-6.45, 9.71, 26.46], [-8.16, 9.26, 24.22], [-6.45, 9.71, 21.96], [-7.7, 10.97, 20.82], [-8.17, 9.26, 19.72], [-3.48, 8.9, 31.0], [-5.2, 8.45, 28.77], [-4.75, 10.16, 27.61], [-3.49, 8.9, 26.46], [-5.2, 8.46, 24.22], [-3.5, 8.9, 21.95], [-4.77, 10.16, 20.81], [-5.22, 8.47, 19.66], [-7.25, 12.67, 31.0], [-8.96, 12.22, 28.77], [-8.52, 13.92, 27.61], [-7.26, 12.67, 26.46], [-8.97, 12.22, 24.22], [-7.25, 12.66, 21.99], [-8.51, 13.9, 20.86], [-8.96, 12.21, 19.73], [-8.6, 7.55, 31.0], [-6.0, 11.41, 28.77], [-9.86, 8.81, 27.61], [-8.61, 7.56, 26.46], [-6.01, 11.41, 24.22], [-8.61, 7.55, 21.98], [-9.85, 8.82, 20.85], [-5.99, 11.47, 19.7], [-5.64, 6.75, 31.0], [-7.35, 6.3, 28.77], [-6.9, 8.0, 27.61], [-5.65, 6.75, 26.46], [-7.35, 6.3, 24.22], [-5.65, 6.75, 21.93], [-6.91, 8.01, 20.8], [-7.42, 6.31, 19.69], [-2.68, 5.94, 31.0], [-4.39, 5.49, 28.77], [-3.94, 7.2, 27.61], [-2.69, 5.94, 26.46], [-4.39, 5.5, 24.22], [-2.69, 5.94, 21.91], [-3.95, 7.2, 20.76], [-4.4, 5.5, 19.62], [0.28, 5.13, 31.0], [-1.43, 4.68, 28.77], [-0.98, 6.39, 27.61], [0.27, 5.13, 26.46], [-1.43, 4.69, 24.22], [0.28, 5.13, 21.92], [-0.99, 6.39, 20.76], [-1.41, 4.67, 19.63], [-4.83, 3.79, 31.0], [-2.24, 7.64, 28.77], [-6.09, 5.04, 27.61], [-4.84, 3.79, 26.46], [-2.24, 7.65, 24.22], [-4.84, 3.79, 21.93], [-6.1, 5.06, 20.78], [-2.24, 7.7, 19.66], [-1.87, 2.98, 31.0], [0.72, 6.84, 28.77], [-3.13, 4.24, 27.61], [-1.88, 2.98, 26.46], [0.72, 6.84, 24.22], [-1.87, 2.98, 21.92], [-3.14, 4.23, 20.76], [0.69, 6.84, 19.65], [1.09, 2.17, 31.0], [-0.62, 1.72, 28.77], [-0.17, 3.43, 27.61], [1.08, 2.17, 26.46], [-0.63, 1.73, 24.22], [1.09, 2.17, 21.93], [-0.16, 3.42, 20.76], [-0.58, 1.69, 19.66], [3.24, 4.32, 31.0], [1.53, 3.88, 28.77], [1.98, 5.58, 27.61], [3.23, 4.33, 26.46], [1.53, 3.88, 24.22], [3.24, 4.31, 21.93], [1.99, 5.58, 20.76], [1.55, 3.88, 19.64]], "largest_force_eV_per_A": 0.032}, "notes_on_the_results": {"warnings": ["In the joined cell, through much of the slab of HoTe, some distances between neighbours have changed by about 0.3 Å beyond any strain, so it may no longer have the structure that is named."]}, "run_times": ["structure search with the learned potential PET-MAD and D3 (184 atoms): 234 s on 16 vCPUs (AMD EPYC).", "r²SCAN+rVV10 relaxation of a slab in our DFT code, 5 runs (56 to 184 atoms): 199 to 2,463 s each on 16 vCPUs (Intel Xeon).", "r²SCAN+rVV10 single point of a slab in our DFT code, 5 runs (56 to 184 atoms): 109 to 1,558 s each on 16 vCPUs (Intel Xeon)."]}